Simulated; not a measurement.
{"formula": "Sr2TiO(PO4)2", "space_group": "Cc", "property": "lattice thermal conductivity", "of": {"temperature_K": 600}, "method": {"name": "the phonons' Boltzmann equation with three-phonon, four-phonon and isotope scattering, and wave-like tunnelling between branches, on forces from r²SCAN", "program": "The DFT code, phono3py 4.13 and FourPhonon 1.3, with our own scripts for the force constants", "known_error": "In our test of r²SCAN near 300 K on 7 crystals with such strongly damped phonons, it was typically a factor of 1.4 from the measured value, and mostly too low."}, "notes": ["The crystal is taken as perfectly ordered, and any mixing of its elements on one kind of site, as in a solid solution, would usually lower the conductivity, and greatly if their masses differ widely.", "The conductivity is a mean over directions, for the perfect lattice as it is at 0 K, whether or not that survives to this temperature.", "The force constants were fitted to the forces in 142 randomly displaced supercells, with Born charges found by perturbation theory with r²SCAN.", "The strongest bonds set the cubic forces' share, which says little of a loosely held atom.", "The carriers' medians are weighted by the heat that each mode carries, and that of the free path needn't be the product of the other two. These medians follow whichever modes still carry the heat, so more scattering can raise them.", "Branches are counted from the lowest at each wavevector.", "The phonons' mesh has 210 wavevectors, and a listed mode's share of the heat is that of all its equivalent wavevectors together. The modes nearest Γ also stand for the longer waves that the mesh misses, so their shares, and those of the lowest frequencies, depend on the mesh. The four-phonon rates are sampled at random, so the lifetime and share of a mode that is scattered mostly that way can be far off.", "Tunnelling between branches is in the conductivity, and is left out of the shares of the heat and of the medians.", "An element's sites are numbered in the order in which the structure lists them.", "Wavevectors q are in the reciprocal axes of the conventional cell. After ≡ comes the shortest equivalent one.", "The remaining notes are on the crystal's structure and ground state.", "In a wide-gap oxide of Ti, V, Nb, Ta, Mo or W, the gap in r²SCAN is typically 0 to 15% below the measured edge of absorption, by our tests."], "caution": "Some of these results are doubtful; see the notes after them.", "structure": {"cell": {"a": 7.376, "b": 15.866, "c": 6.767, "beta": 120.54}, "sites": [["Sr", "4a", -0.0018, 0.0444, -0.0021], ["Sr", "4a", 0, 0.3758, 0.5], ["Ti", "4a", 0.2342, 0.2474, 0.2357], ["P", "4a", -0.0007, 0.1626, 0.5003], ["P", "4a", -0.0006, 0.4236, 0.0001], ["O", "4a", 0.0017, 0.2075, 0.0037], ["O", "4a", 0.11, 0.1068, 0.7135], ["O", "4a", 0.1219, 0.3643, 0.214], ["O", "4a", 0.1563, 0.2224, 0.4769], ["O", "4a", 0.1628, 0.4769, 0.9858], ["O", "4a", 0.3371, 0.0233, 0.5168], ["O", "4a", 0.3433, 0.2771, 0.0221], ["O", "4a", 0.3774, 0.1349, 0.2853], ["O", "4a", 0.3889, 0.3935, 0.7876]], "relaxed_in": "r²SCAN", "starting_structure": "a calculated one from the Materials Project"}, "values": {"conductivity_W_per_m_K": 1.5, "conductivity_by_axis_W_per_m_K": {"a": 1.8, "b": 1.2, "c": 1.6}, "isotopically_pure_conductivity_W_per_m_K": 1.5, "conductivity_in_100_nm_grains_W_per_m_K": 1.5, "conductivity_by_axis_within_one_100_nm_grain_W_per_m_K": {"a": 1.7, "b": 1.2, "c": 1.5}, "frequency_below_which_heat_is_carried_in_100_nm_grains_cm-1": {"50%": 97, "90%": 727}, "percent_of_heat_by_the_lowest_three_branches_in_100_nm_grains": 41, "lattice_thermal_diffusivity_mm2_per_s": 0.51, "isochoric_heat_capacity_MJ_per_m3_K": 2.99, "heat_carriers": {"median_free_path_nm": 1.7, "median_speed_km_per_s": 3.1, "median_lifetime_ps": 0.82, "percent_of_heat_capacity_that_carries_half_the_heat": 1.6}, "frequency_below_which_heat_is_carried_cm-1": {"50%": 86, "90%": 712}, "percent_of_heat_by_frequency_cm-1": {"0 to 100": 55, "100 to 200": 14, "200 to 300": 4, "300 to 400": 4, "400 to 500": 3, "500 to 600": 2, "600 to 700": 8, "700 to 800": 5, "800 to 900": 1, "900 to 1000": 2, "over 1000": 4}, "percent_of_heat_by_branch": {"1": 14, "2": 18, "3": 13, "4": 5, "5": 2, "6": 2, "7 to 84": 46}, "modes_that_carry_the_most_heat": [{"branch": 3, "at": "q = (0, 1/3, 0)", "equivalent_wavevectors": 2, "frequency_cm-1": 52, "speed_km_per_s": 7.2, "lifetime_ps": 4.4, "percent_of_heat": 5.0}, {"branch": 4, "at": "q = (1/5, 0, −1/7)", "equivalent_wavevectors": 2, "frequency_cm-1": 66, "speed_km_per_s": 6.0, "lifetime_ps": 2.4, "percent_of_heat": 2.5}, {"branch": 2, "at": "q = (1/5, 0, −1/7)", "equivalent_wavevectors": 2, "frequency_cm-1": 33, "speed_km_per_s": 4.0, "lifetime_ps": 4.8, "percent_of_heat": 2.4}, {"branch": 2, "at": "q = (0, 1/3, 0)", "equivalent_wavevectors": 2, "frequency_cm-1": 26, "speed_km_per_s": 3.1, "lifetime_ps": 11, "percent_of_heat": 2.3}, {"branch": 2, "at": "q = (0, 0, 1/7)", "equivalent_wavevectors": 2, "frequency_cm-1": 34, "speed_km_per_s": 4.5, "lifetime_ps": 4.3, "percent_of_heat": 2.3}, {"branch": 3, "at": "q = (0, 0, 1/7)", "equivalent_wavevectors": 2, "frequency_cm-1": 46, "speed_km_per_s": 5.2, "lifetime_ps": 3.1, "percent_of_heat": 2.2}, {"branch": 2, "at": "q = (1/5, 0, 0)", "equivalent_wavevectors": 2, "frequency_cm-1": 39, "speed_km_per_s": 4.0, "lifetime_ps": 4.7, "percent_of_heat": 2.1}, {"branch": 2, "at": "q = (1/5, 1/3, −1/7)", "equivalent_wavevectors": 4, "frequency_cm-1": 50, "speed_km_per_s": 4.2, "lifetime_ps": 2.6, "percent_of_heat": 2.1}], "heat_capacity_weighted_anharmonic_linewidth_percent_of_frequency": 6.1, "cubic_forces_at_classical_thermal_displacements_percent_of_harmonic": 18, "four_phonon_percent_of_heat_carrying_phonons_scattering": 19, "tunnelling_percent_of_conductivity": 47}, "ground_state": {"method": "r²SCAN", "program": "dft", "energy_above_hull_meV_per_atom": 0, "magnetic_order": "none"}, "notes_on_the_results": {"notes": ["The conductivity would be 15% higher without four-phonon scattering, and 1% lower in the relaxation-time approximation.", "Our own correction for the longest sound waves, which phono3py's mesh samples poorly, gives 7% of the conductivity.", "The grains' walls are taken to scatter every phonon. The conductivity in grains includes 0.72 W/(m K) of tunnelling, which was calculated again with the walls' scattering added to the modes' widths. The values by axis within one grain include tunnelling.", "Tunnelling isn't calculated again for the mean values without four-phonon scattering and with one isotope of each element, but is held at 0.72 W/(m K).", "By the fitted force constants, the lowest optical mode at Γ is 57 cm⁻¹, with 75% of its kinetic energy on Sr (74% on Sr2) and 20% on O; and the lowest mode of the waves that double the cell, at the zone-boundary point q = (1, 0, 0) ≡ (0, 1, 0), is 43 cm⁻¹, with 74% of its kinetic energy on Sr (56% on Sr2 and 18% on Sr1) and 21% on O. A mode can be low because its atoms are heavy, so these shares needn't show which atom is held most loosely.", "At 600 K its phonons are strongly damped. Heat then also shifts their frequencies, which is left out, and can change the value by a third or more.", "A separate calculation of its harmonic spectrum, by frozen waves, found no imaginary mode at its own wavevectors."]}, "run_times": {"this_property": ["Drawing of randomly displaced supercells: 6 s on 4 vCPUs (Intel Xeon).", "r²SCAN single point, 130 runs: from 6 s (112 atoms, 2 k-points) to 44 s (140 atoms, 4 k-points) on 16 vCPUs, summing to 41 min.", "r²SCAN single point, 16 runs: from 11 s to 29 s (both of those: 84 atoms, 2 k-points) on 4 vCPUs, summing to 4.8 min.", "r²SCAN DFPT permittivity and Born charges with their ground state (28 atoms, 36 k-points, further k-points of its own for the field's response): 57 s on 16 vCPUs (Intel Xeon).", "phono3py and FourPhonon, phonon Boltzmann transport with three-phonon scattering and randomly sampled four-phonon processes, after a fit of force constants to given forces (28 atoms, 210 three-phonon q-points): 18 min on 32 vCPUs (AMD EPYC).", "Together these used 21 vCPU-hours."]}}